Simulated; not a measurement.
{"formula": "SrBiO3", "space_group": "C2/c", "property": "self-trapping of a carrier as a small polaron", "of": {"carrier": "hole"}, "method": {"name": "r²SCAN supercell at one k-point, searched from several distortions in PBEsol, with the carrier's self-interaction avoided by taking its energy from an orbital of the distorted, neutral cell and its forces from a run with a twentieth of it", "program": "VASP 6.6.1, with our DFT code for the permittivities", "known_error": "In 34 cases in oxides and halides, of which only three were free holes, it agreed with measurement on whether a carrier traps itself."}, "notes": ["Only a few of the crystal's bonds and sites were distorted, so a trap elsewhere isn't ruled out.", "The values leave out spin–orbit coupling."], "values": {"trapping_energy_eV": 0.0}, "structure": {"cell": {"a": 10.582, "b": 6.047, "c": 10.328, "beta": 109.21}, "sites": [["Sr", "8f", 0.1371, 0.2038, 0.6311], ["Bi", "4c", 0.25, 0.25, 0], ["Bi", "4e", 0, 0.276, 0.25], ["O", "8f", 0.0786, 0.2313, 0.0647], ["O", "8f", 0.1523, 0.4587, 0.8309], ["O", "8f", 0.1759, 0.027, 0.3736]], "relaxed_in": "r²SCAN", "starting_structure": "a calculated one from the Alexandria database"}, "ground_state": {"method": "r²SCAN", "program": "our DFT code", "energy_above_hull_meV_per_atom": 14, "magnetic_order": "none"}, "notes_on_the_results": {"notes": ["The supercell has 60 atoms, and its images lie 10.3 Å apart. In that cell, at one mean-value k-point, away from Γ, VASP relaxed four starting distortions with PBEsol, in which none bound the hole, and then the likeliest of them with r²SCAN. In r²SCAN, at that k-point, the undistorted cell's highest filled orbital is 70% on O and 30% on Bi, counting only what lies within spheres about the atoms.", "No self-trapped hole was found. From the likeliest starting structure it spread too far to count as localised in both functionals, even when the forces that it exerts on the atoms were artificially increased. So the trapping energy is given as 0. A large polaron, wider than the cell, isn't ruled out.", "A starting distortion around a single atom was calculated for O, and for no other element. A lower state may have been missed, since the starting structures covered none of the two sites of Bi.", "The remaining notes are on the crystal's structure and ground state.", "The crystal lies 14 meV per atom above another structure of this formula, a measured one (COD 1008815) in space group P2_1/c.", "At its size, the gap in r²SCAN is typically 20 to 40% too narrow, by our tests, and can be under half the real one."]}, "run_times": {"this_property": ["Our DFT code, r²SCAN single point (20 atoms, 32 k-points): 10 s on 4 vCPUs (AMD EPYC).", "Our DFT code, r²SCAN DFPT Γ-point phonons, permittivity and Born charges with their ground state (20 atoms, 72 k-points, further k-points of its own for the field's response): 2.0 min on 16 vCPUs (AMD EPYC).", "pydefect, finite-size charge corrections: 3 s on 4 vCPUs (AMD EPYC)."]}}